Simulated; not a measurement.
{"formula": "KBS3", "space_group": "P2_1/c", "property": "spin–orbit splittings at the band edges", "method": {"name": "r²SCAN with spin–orbit coupling", "program": "dft", "known_error": "In our tests on 11 semiconductors with no atom heavier than tellurium, r²SCAN's split-off energies were typically 5% under the measured ones (in Carrier and Wei, arXiv:cond-mat/0403409), while its gaps are usually too narrow, and its spin splittings have had only one test against measurement (Sakano et al., arXiv:1205.3005)."}, "notes": ["The bands, and so the gap, were made self-consistent with spin–orbit coupling, with no atom moved.", "The crystal has an inversion, which with time reversal keeps every level twofold, so no band's spins are split.", "Coordinates of k are in the reciprocal axes of the conventional cell.", "The remaining notes are on the crystal's structure and ground state.", "The gap in r²SCAN is typically 20 to 30% too narrow, by our tests."], "structure": {"cell": {"a": 6.889, "b": 11.593, "c": 5.827, "beta": 104.16}, "sites": [["K", "4e", 0.2466, 0.0818, 0.2954], ["B", "4e", 0.2027, 0.7316, 0.2043], ["S", "4e", 0.0454, 0.6949, 0.8966], ["S", "4e", 0.3085, 0.5933, 0.3656], ["S", "4e", 0.435, 0.6754, 0.685]], "relaxed_in": "r²SCAN", "starting_structure": "a guess, made by putting other elements into another crystal's structure, and relaxing or resizing it with learned potentials"}, "values": {"r²SCAN_gap_without_the_coupling_eV": 2.6, "r²SCAN_gap_with_the_coupling_eV": 2.6, "valence_top_at": "near k = (0.04, 0, −0.13)", "conduction_bottom_at": "near k = (0.17, 0.02, 0.35)", "valence_spin_splitting_meV": 0, "valence_spin_splitting_coefficient_α_eV_Å": 0, "conduction_spin_splitting_meV": 0, "conduction_spin_splitting_coefficient_α_eV_Å": 0}, "ground_state": {"method": "r²SCAN", "program": "dft", "energy_above_hull_meV_per_atom": 12, "magnetic_order": "none"}, "notes_on_the_results": {"notes": ["Without the coupling, neither edge is a threefold level that lies clear of the other bands, so no split-off energy is given."]}, "run_times": {"this_property": ["r²SCAN+SOC single point with band energies (20 atoms, 24 k-points, with a search for the band edges over many further k-points): 17 s on 16 vCPUs (Intel Xeon)."]}}